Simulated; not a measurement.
{"formula": "CaBi2O4", "space_group": "C2/m", "property": "band gap under pressure", "method": {"name": "r²SCAN+rVV10, from cells of slightly less and more volume with the shape and atoms relaxed, at 0 K", "program": "dft", "known_error": "In our tests of r²SCAN on nine mostly stiff crystals without moments, the gap's dE/d ln V was on average 1.0 eV from the measured one and its dE/dP 7 meV per GPa, though a soft crystal's error per GPa can be many times that."}, "notes": ["The slopes leave out spin–orbit coupling, which can change them.", "The remaining notes are on the crystal's structure and ground state.", "Without spin–orbit coupling, a wide gap in r²SCAN+rVV10 of an oxide of Bi is typically within about 10% of the measured edge of absorption."], "caution": "Some of these results are doubtful; see the notes after them.", "structure": {"cell": {"a": 11.121, "b": 3.51, "c": 6.598, "beta": 113.29}, "sites": [["Ca", "2a", 0, 0, 0], ["Bi", "4i", 0.2093, 0, 0.726], ["O", "4i", 0.1849, 0, 0.3251], ["O", "4i", 0.3677, 0, 0.0448]], "relaxed_in": "r²SCAN+rVV10", "starting_structure": "a calculated one from the Materials Project"}, "values": {"gap_slope_with_pressure_meV_per_GPa": -15.9, "gap_slope_with_log_volume_eV": 0.82, "least_direct_gap_slope_with_log_volume_eV": null, "hydrostatic_bulk_modulus_GPa": 51.4}, "ground_state": {"method": "r²SCAN+rVV10", "program": "dft", "energy_above_hull_meV_per_atom": 24, "band_gap_eV": 2.13, "band_gap_with_spin_orbit_eV": 2.08, "magnetic_order": "none"}, "notes_on_the_results": {"notes": ["With 2% less and more volume (steps of 0.02 in ln V), and the shape and atoms relaxed, the pressure changes by +1.09 and −0.96 GPa, which is a bulk modulus of 51.4 GPa. Each 1% of volume changes a by 0.43%, b by 0.11% and c by 0.33%, and the angles too.", "The r²SCAN+rVV10 gap changes by −14 meV when squeezed and by +18 meV when stretched, so dE/d ln V is 0.82 eV and dE/dP is −15.9 meV per GPa.", "The least direct gap changes by +40 meV when squeezed and by −26 meV when stretched. Those make no single slope. The squeezed side alone gives a dE/d ln V of −1.99 eV and the stretched side −1.28, and neither counts as a result.", "A slope of under 1 eV in the volume is within the method's error, so even its sign is unsure.", "The remaining notes are on the crystal's structure and ground state.", "The crystal's relaxation began in space group C2/m with 14 atoms in the primitive cell, and ended within 0.03 Å of a smaller cell in that group.", "The crystal lies 24 meV per atom above another structure of this formula, one from the Materials Project in space group C2/c."]}, "run_times": {"this_property": ["r²SCAN+rVV10 relaxation in a fixed cell, 7 runs (7 atoms, 384 k-points): from 7 s (1 step) to 18 s (6 steps) on 16 vCPUs (AMD EPYC), summing to 82 s.", "r²SCAN+rVV10 single point with band energies, 3 runs (7 atoms, 80 k-points, bands at 86 k-points): 9 to 12 s each on 4 vCPUs (AMD EPYC), summing to 30 s.", "Together these used 24 vCPU-minutes."]}}